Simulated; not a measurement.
{"formula": "KMgPO4·6H2O", "space_group": "Pmn2_1", "property": "orbital make-up of the electronic states", "method": {"name": "r²SCAN+rVV10, with Löwdin's projections of the states", "program": "our DFT code", "known_error": "In our tests on 61 crystals, our DFT code and VASP agreed within 0.05 eV on a centre and 1 point on a share nine times in ten, but another choice of orbitals often changes a share by 10 to 60% of itself, and typically moves a centre by 0.1 eV, or by 0.3 for an early metal's d and 0.7 for a metal's p."}, "notes": ["Our DFT code projects the states on free atoms' orbitals, made orthogonal by Löwdin's method, and our own script averages over energy, so counts and shares are approximate.", "A shell's centre is the mean energy of the middle 80% of its filled states, over all its element's atoms, and its marks are the means around their 10% and 90% points. Its count includes its share of the bonds, so a formally empty shell has one too.", "What a shell has below the lowest energy that is counted, as in the 2s bands of N, O and F, is left out, so its count can be short.", "Energies are from the valence-band top, and states are counted down to −12 eV, or −17 for K 3p. A shell may have gaps between its marks, so its centre is a mean and needn't be a level. Weight in a distant band can pull a mark far out, and the centre too.", "The shares of the highest filled and the lowest empty state are means over any states that are degenerate with them. Those within 0.3 eV can differ, since a flatter band nearby can outweigh that state.", "The remaining notes are on the crystal's structure and ground state.", "The gap in r²SCAN+rVV10 is typically 20 to 30% too narrow, by our tests."], "caution": "Some of these results are doubtful; see the notes after them.", "values": {"filled_shells": {"K 3p": {"electrons_per_atom": 6.0, "centre_eV": -11.38, "lower_mark_eV": -11.4, "upper_mark_eV": -11.3}, "H 1s": {"electrons_per_atom": 0.4, "centre_eV": -6.67, "lower_mark_eV": -7.7, "upper_mark_eV": -4.1}, "P 3p": {"electrons_per_atom": 1.1, "centre_eV": -4.27, "lower_mark_eV": -6.6, "upper_mark_eV": -2.6}, "O 2p": {"electrons_per_atom": 5.1, "centre_eV": -3.03, "lower_mark_eV": -7.0, "upper_mark_eV": -0.5}}, "shares_within_0.3_eV_of_the_valence_band_top_percent": {"O 2p": 98, "H 1s": 1, "the rest": 1}, "shares_within_0.3_eV_of_the_conduction_band_bottom_percent": {"H 1s": 20, "O 2p": 2, "the rest": 78}, "shares_of_the_highest_filled_state_percent": {"O 2p": 99, "the rest": 1}, "shares_of_the_lowest_empty_state_percent": {"H 1s": 19, "O 2p": 1, "the rest": 80}}, "structure": {"cell": {"a": 6.814, "b": 6.1, "c": 11.001}, "sites": [["K", "2a", 0, 0.1338, 0.0066], ["Mg", "2a", 0, 0.1191, 0.3537], ["H", "2a", 0, 0.6682, 0.3883], ["H", "2a", 0, 0.7698, 0.5212], ["H", "4b", 0.1181, 0.5018, 0.2352], ["H", "4b", 0.204, 0.2864, 0.5458], ["H", "4b", 0.1757, 0.6782, 0.9251], ["H", "4b", 0.1783, 0.8824, 0.7085], ["H", "4b", 0.2497, 0.1297, 0.7192], ["P", "2a", 0, 0.5002, 0.7277], ["O", "2a", 0, 0.4365, 0.275], ["O", "2a", 0, 0.5179, 0.8669], ["O", "2a", 0, 0.7316, 0.6693], ["O", "2a", 0, 0.8065, 0.4331], ["O", "4b", 0.186, 0.3791, 0.6841], ["O", "4b", 0.206, 0.0241, 0.2286], ["O", "4b", 0.2288, 0.2206, 0.4646]], "relaxed_in": "r²SCAN+rVV10", "starting_structure": "a measured one from the Crystallography Open Database"}, "ground_state": {"method": "r²SCAN+rVV10", "program": "our DFT code", "energy_above_hull_meV_per_atom": 0, "magnetic_order": "none"}, "notes_on_the_results": {"notes": ["The highest energy at which K 3p holds most of the states is −11.30 eV, and the next band begins 3.00 eV above that.", "The rest of the states lies in shells that aren't named, such as most elements' outer s, or in no orbital, as between the atoms. At the conduction-band bottom it is so large that the named shells are a poor description. Most metals' empty p shells aren't projected on, so their neighbours' counts and shares take in part of that weight."]}, "run_times": {"this_property": ["Our DFT code, r²SCAN+rVV10 single point with density of states (50 atoms, 48 k-points, 360-point k-mesh for the density of states): 86 s on 16 vCPUs (AMD EPYC)."]}}